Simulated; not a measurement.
{"formula": "C12H9BrCl3NO", "space_group": "P-1", "property": "effective masses", "method": {"name": "r²SCAN+rVV10 without spin–orbit coupling or phonons, as the bare bands' conductivity masses, averaged over each edge's carriers at 300 K", "program": "The DFT code and BoltzTraP2 26.3.1"}, "notes": ["A carrier's mass is the harmonic mean over directions.", "The distance to the next band is the least at one k-point, among the states within 0.1 eV of the edge.", "A density-of-states mass gives the effective density of states at 300 K, and can lie under the conductivity mass where a band isn't parabolic.", "Values are capped at 50 mₑ. A heavier mass is only rough, and the interpolation's noise can make it far too light.", "Coordinates of k are in the reciprocal axes of the conventional cell.", "The remaining notes are on the crystal's structure and ground state.", "In a crystal of molecules, the gap in r²SCAN+rVV10 was typically 35 to 45% narrower than by G₀W₀ in our tests."], "values": {"electron_mass_mₑ": 19, "electron_masses_by_direction_mₑ": {"at 7° from the normal to the ab plane": 11, "at 24° from the normal to the bc plane": 23, "at 16° from b": 41}, "electron_density_of_states_mass_mₑ": 7.7, "effective_density_of_conduction_states_at_300_K_per_cm3": 5.4e+20, "conduction_bottom_at": "zone-boundary point k = (0.5, 0, 0)", "distance_to_the_next_conduction_band_eV": 0.13, "hole_mass_mₑ": 13, "hole_masses_by_direction_mₑ": {"at 3° from a": 5.6, "at 15° from [011]": 22, "at 18° from [01−1]": "over 50"}, "hole_density_of_states_mass_mₑ": 8.3, "effective_density_of_valence_states_at_300_K_per_cm3": 6e+20, "valence_top_at": "zone-boundary point k = (0, 0.5, 0.5)", "distance_to_the_next_valence_band_eV": 0.01}, "structure": {"cell": {"a": 6.91, "b": 9.262, "c": 11.02, "alpha": 83.46, "beta": 78.85, "gamma": 76.89}, "sites": [["C", "2i", 0.041, 0.101, 0.2206], ["C", "2i", 0.0558, 0.2155, 0.1274], ["C", "2i", 0.0744, 0.7538, 0.9582], ["C", "2i", 0.104, 0.9838, 0.7739], ["C", "2i", 0.1452, 0.6618, 0.4837], ["C", "2i", 0.1472, 0.5814, 0.5985], ["C", "2i", 0.2171, 0.8397, 0.9509], ["C", "2i", 0.2324, 0.9552, 0.8602], ["C", "2i", 0.2443, 0.5934, 0.3759], ["C", "2i", 0.2457, 0.4335, 0.604], ["C", "2i", 0.3429, 0.4459, 0.3836], ["C", "2i", 0.3457, 0.3621, 0.4974], ["H", "2i", 0.027, 0.1595, 0.4456], ["H", "2i", 0.0648, 0.6637, 0.0294], ["H", "2i", 0.074, 0.6326, 0.6836], ["H", "2i", 0.1158, 0.0729, 0.7018], ["H", "2i", 0.1695, 0.2811, 0.1215], ["H", "2i", 0.1846, 0.97, 0.351], ["H", "2i", 0.2429, 0.6553, 0.2865], ["H", "2i", 0.2937, 0.111, 0.2866], ["H", "2i", 0.3439, 0.0218, 0.8563], ["O", "2i", 0.0502, 0.805, 0.4723], ["N", "2i", 0.1616, 0.0767, 0.3135], ["Br", "2i", 0.4016, 0.7933, 0.0647], ["Cl", "2i", 0.2397, 0.3378, 0.7481], ["Cl", "2i", 0.4641, 0.365, 0.248], ["Cl", "2i", 0.4667, 0.1781, 0.5055]], "relaxed_in": "r²SCAN+rVV10", "starting_structure": "a measured one from the Crystallography Open Database"}, "ground_state": {"method": "r²SCAN+rVV10", "program": "dft", "energy_above_hull_meV_per_atom": 266, "magnetic_order": "none"}, "notes_on_the_results": {"notes": ["Holes, whose edge lies at the zone-boundary point k = (0, 0.5, 0.5): 5.62 mₑ at 3° from a, 21.6 at 15° from [011] and 100 at 18° from [01−1], with a harmonic mean of 12.8. Their density-of-states mass, with all bands and valleys, is 8.33 mₑ. At the edge's own wavevector, the next band lies 0.10 eV lower. Among the states within 0.1 eV of the edge, that vertical distance falls to about 0.01 eV."], "on_the_method": {"known_error": "We have no test on crystals of molecules or on bands as narrow as its electrons' and holes', whose masses depend strongly on the functional, and whose real carriers often hop as small polarons."}}, "run_times": {"this_property": ["r²SCAN+rVV10 single point with band energies, 4 runs (54 atoms, 18 k-points): from 10 s (bands at 46 k-points) to 60 s (bands at 320 k-points) on 16 vCPUs, summing to 2.5 min.", "BoltzTraP2, band interpolation and Boltzmann transport (54 atoms, 9 bands, 215 irreducible k-points): 5 s on 4 vCPUs (Intel Xeon).", "Together these used 40 vCPU-minutes."]}}